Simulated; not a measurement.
{"material": "amorphous Ti₀.₈Zn₀.₂O₁.₈ on monolayer WS₂", "family": "amorphous insulators on monolayer channels", "design": {"channel": "WS2", "host": "Ti", "guest": "Zn", "share": 0.2, "nitrogen": 0}, "what": "band alignment of amorphous Ti₀.₈Zn₀.₂O₁.₈ and monolayer WS₂, as the mean of 15 stacks", "method": "A stack is periodic, with one perfect trigonal prismatic sheet of 12 formula units between the two faces of a film of the insulator. The film was melted and quenched alone by the learned potential PET-MAD, with every mass set to 25 u, and four hydrogens on each face, which extra anions balance (two H₂O in an oxide). Restraints kept it within 21 Å, the anions apart, and each hydrogen on an anion near its face. That potential, with D3's dispersion, laid the sheet on the film and set the stack's height. Then r²SCAN+rVV10 relaxed its atoms for up to about eight steps at Γ, and r²SCAN at one other k-point lined up the sheet and the film's middle by the potentials at their atoms. The insulator's edges are medians over 6 cells of the glass alone, which PET-MAD quenched and r²SCAN relaxed. They are from PBE0 with 1/ε∞ of exact exchange, in one snapshot of PET-MAD's zero-point and 300 K vibrations. The sheet is cut from the 2H crystal, as r²SCAN+rVV10 relaxes that. Its edges are the free sheet's in HSE06, each moved as spin–orbit coupling moves r²SCAN's. The code is our DFT code, but for the crystal, the spin–orbit shifts and the glass's ε∞, which are VASP's. VASP is version 6.6.1, in our patched build r9 for the channel, and our patched build r10 for the permittivity. Stacks and cells of the glass are tested by their structures, with limits of our own, and those that fail are left out of the means. A stack fails if its film flew apart in the melt, if its film is polarised, if it holds a molecule of N₂, or if it partly crystallised. A cell of the glass fails for either of the last two reasons, and also counts as partly crystallised if neighbouring cations' bond-order vectors q₆ overlap by over 0.5 on average. One with a bond between two anions is also run in r²SCAN on 2×2×2 k-points, and fails unless it has a gap of at least 0.5 eV there. Any that fail several tests are counted under only one. The method's own check against measurements was made without these tests. A film counts as polarised if its ions' formal charges, such as −2 for O, add up to a dipole of over 15 e Å, or if its potential varies by over 1 eV with depth. That potential is r²SCAN's at the atoms, less the bulk glass's, averaged over each of six layers 3 Å deep, and without the part that the two surfaces share in the median of this design's films. In 4 of the 6 cells of the glass that count, the conduction edge passes over a different number of empty levels in the snapshot than at rest, so its shift with the vibrations is partly a change of level. PET-MAD gives forces in two ways, as the gradient of its energy and by a quicker direct prediction, which needn't agree with it. The glass alone was quenched with the gradient. The stacks, and the glasses in the method's own check against measurements, were quenched with the direct forces. The optical permittivity is from r²SCAN in VASP.", "check_against_measurements": {"summary": "This method failed its check, against 20 barriers for holes by photoemission on MoS₂ and WS₂ of one or more layers. A change of insulator was 1.31 eV off (root mean square), where 0.5 was allowed and predicting no change gives 1.28. The values were 1.0 eV off, and the worst, one each of TiO₂ and ZnO, 2.5 eV. Three changes of channel on silica were 0.95 eV off, against 0.57. Six conduction edges by internal photoemission were from 0.4 eV too low to 1.4 eV too high. These figures are from before hydrogen was tethered to the anions in the melt. The channel's gap, which the barrier for electrons subtracts, is unchecked, as are the density, the permittivity and the bonds.", "properties": {}}, "caveats": ["A stack has a gap if r²SCAN gives it over 0.3 eV at its one k-point. The others are averaged in, and the mean is unsound if they are the majority.", "By our own rule, a cell is partly crystallised if its cations' strongest Bragg peak is over half a perfect crystal's. Glassy ones have 0.15 to 0.4 of it, and some lie between.", "The hybrid's gaps of these glasses can miss those of real films by about 2 eV either way. Silica's is 9.9 eV against a measured 8.9 (Afanas'ev and Stesmans, 2000).", "The quick quench leaves defects in some films, such as molecules of water, or silicon with under four anions."], "caution": "Some of these results are doubtful; see the notes after them.", "percent_of_stacks_with_a_gap": 100.0, "channel_gap_ev": 2.09, "values": {"electron_barrier_ev": 0.38, "hole_barrier_ev": 2.283, "insulator_gap_ev": 4.753, "density_g_cm3": 3.686, "optical_permittivity": 4.584}, "standard_errors_of_sampling": {"electron_barrier_ev": 0.091, "hole_barrier_ev": 0.086, "insulator_gap_ev": 0.079, "density_g_cm3": 0.059, "optical_permittivity": 0.076}, "standard_deviation_between_stacks_ev": 0.276, "with_the_glass_edges_from": {"r2scan": {"electron_barrier_ev": -0.325, "hole_barrier_ev": 1.567}, "hse06": {"electron_barrier_ev": 0.196, "hole_barrier_ev": 2.262}, "dielectric_dependent_pbe0_at_rest": {"electron_barrier_ev": 0.431, "hole_barrier_ev": 2.471}}, "tests_of_the_structures": {"stacks": {"calculated": 15, "passed": 15}, "cells_of_the_glass": {"calculated": 6, "passed": 6}}, "estimate_for_four_sheets": {"how": "No such stack was calculated. Four free sheets' edges are placed by the potentials at their outermost sheet's atoms, in the monolayer's line-up. They are from a 6×6 k-mesh, which can widen the gap by about 0.1 eV.", "electron_barrier_ev": 0.415, "hole_barrier_ev": 2.664, "channel_gap_ev": 1.674}, "definitions": "The barrier for holes is the channel's valence edge less the insulator's, and that for electrons is the insulator's conduction edge less the channel's. By our own rule, the glass's valence edge passes over one filled level for every 20 anions, which in oxides usually puts it 0.2 to 0.7 eV under the highest, and with nitrogen can put it further. Its conduction edge passes over up to as many empty levels that are spread over fewer than ten atoms.", "notes_on_the_results": {"caveats": ["The barriers rest on the dipoles of the film's faces, which the potential and the assumed amount of hydrogen set, and the standard errors leave that out. The potential feels no long-range field, and nothing keeps a film unpolarised. So a stack's barriers are for the film's middle, between faces whose own can differ by up to 1 eV in the stacks that count. An insulator that is grown on a sheet may meet it quite differently, and its screening of the sheet's gap isn't included."]}, "run_times": ["r²SCAN and HSE06 on the channel in our DFT code, 2 runs (3 to 12 atoms): 22 to 28 s each on 16 vCPUs (AMD EPYC, Intel Xeon).", "melt and quench of the film with PET-MAD, 16 runs (138 atoms): 922 to 3,727 s each on 4 vCPUs (AMD EPYC, Intel Xeon).", "relaxation of the sheet on the film with PET-MAD and D3, 16 runs (174 atoms): 472 to 1,337 s each on 4 vCPUs (AMD EPYC).", "r²SCAN+rVV10 relaxation of the stack in our DFT code, 15 runs (174 atoms): 68 to 162 s each on 16 vCPUs (AMD EPYC, Intel Xeon).", "melt, quench and vibrations of the glass with PET-MAD, on its energy's gradient, 6 runs (112 atoms): 3,779 to 4,234 s each on 4 vCPUs (AMD EPYC).", "r²SCAN relaxation of the glass in our DFT code, 6 runs (112 atoms): 154 to 722 s each on 16 vCPUs (AMD EPYC).", "levels of the glass in our DFT code, once with HSE06 and twice with dielectric-dependent PBE0, 6 runs (112 atoms): 356 to 622 s each on 16 vCPUs (AMD EPYC).", "r²SCAN+rVV10 relaxation of the stack in our DFT code, with no result as it stopped with an error, 2 runs: 133 to 184 s each on 16 vCPUs (AMD EPYC)."]}